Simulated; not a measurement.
{"formula": "LaCo2Ga5", "space_group": "Immm", "property": "Bader charges", "method": {"name": "r²SCAN, with Bader's analysis of the density", "program": "our DFT code", "known_error": "In our tests on over 100 crystals, our DFT code's and VASP's mean charges of an element differed by 0.01 e in the median, and by about 0.3 e at most, in perchlorates, where our DFT code's match a calculation with all the electrons."}, "notes": ["Sites are numbered by element in the order of the structure's list, and are given only where an element's atoms differ by 0.05 e or more.", "A Bader charge is not an oxidation state: in a salt it's usually smaller, and in an alloy it also counts how the atoms share the space.", "Our own script averages the atoms' charges, and gives any maximum of the density on a bond between two like atoms of a non-metal or metalloid to those atoms.", "Electrons between the atoms, as in an electride, count as an atom's unless the density has a maximum there.", "The remaining notes are on the crystal's structure and ground state.", "r²SCAN puts the magnetic metals Cr, Fe and Co too low in energy beside many of their compounds, so one that has been made can seem unstable, most of all where that element is among its competing phases."], "caution": "The crystal's structure or ground state is in some doubt; see the notes after the results.", "structure": {"cell": {"a": 4.007, "b": 6.835, "c": 9.815}, "sites": [["La", "2a", 0, 0, 0], ["Co", "4j", 0.5, 0, 0.2702], ["Ga", "2d", 0.5, 0, 0.5], ["Ga", "8l", 0, 0.1927, 0.3382]], "relaxed_in": "r²SCAN", "starting_structure": "a calculated one, made by putting other elements into a structure from the Materials Project or the Crystallography Open Database and relaxing it with the learned potential PET-OMat"}, "values": {"mean_charges_e": {"La": 1.51, "Co": -0.66, "Ga": -0.04}, "charges_of_unlike_sites_e": {"Ga1": 0.02, "Ga2": -0.05}, "mean_basin_volumes_Å3": {"La": 22.4, "Co": 14.7, "Ga": 16.5}}, "ground_state": {"method": "r²SCAN", "program": "our DFT code", "energy_above_hull_meV_per_atom": 25, "magnetic_order": "antiferromagnetic", "kind_of_order_is_decided_in_this_method": false}, "notes_on_the_results": {"notes": ["The remaining notes are on the crystal's structure and ground state.", "The magnetic order is undecided, since the lowest states are too close to rank with confidence. Only some starts reach its moments, and DFT often gives such a metal moments that the real one lacks, so this one's may not be real."]}, "run_times": {"this_property": ["Our DFT code, r²SCAN single point with Bader charges (16 atoms, 360 k-points, spin-polarised): 1.9 min on 16 vCPUs (AMD EPYC)."]}}